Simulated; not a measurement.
{"formula": "Ba2SrCr2O8", "space_group": "P1", "property": "band gap", "method": {"name": "HSE06, without phonons or spin–orbit coupling", "program": "dft", "known_error": "In our tests on 44 magnetic insulators of 3d metals, HSE06 missed the measured gap, mostly an edge of absorption, by 0.7 eV on average, and was usually too wide."}, "notes": ["The least direct gap is taken within one spin.", "HSE06's band edges were sought on its k-mesh, at points where the ground state's bands lie at or near their edges, and where its own levels pointed to a narrower gap. So a place that symmetry doesn't fix is usually taken from those bands, and is only rough.", "HSE06 can hold up moments and open a false gap in a compound that is really a metal, as many with one d electron or a mixed valence are.", "Coordinates of k are in the reciprocal axes of the conventional cell.", "The remaining notes are on the crystal's structure and ground state.", "r²SCAN+U can choose the wrong magnetic order, or give one to a crystal that really has none.", "With a U, an order of the d orbitals can distort a crystal far more than it really does."], "values": {"band_gap_eV": 2.32, "gap_type": "indirect", "valence_top_at": "zone-boundary point k = (0.5, 0.5, 0.5)", "conduction_bottom_at": "near k = (0.3, 0.43, −0.21)", "least_direct_gap_eV": 2.35, "least_direct_gap_at": "zone-boundary point k = (0.5, 0.5, 0.5)", "sizes_of_the_largest_moments_within_atomic_spheres_μB": {"Cr": 0.77}}, "structure": {"cell": {"a": 5.683, "b": 5.692, "c": 7.711, "alpha": 68.42, "beta": 68.71, "gamma": 60.28}, "sites": [["Ba", "1a", 0, 0, 0], ["Ba", "1a", 0.2246, 0.197, 0.3861], ["Sr", "1a", 0.409, 0.4112, 0.7709], ["Cr", "1a", 0.6116, 0.6117, 0.164], ["Cr", "1a", 0.7955, 0.7971, 0.6108], ["O", "1a", 0.4494, 0.9774, 0.6959], ["O", "1a", 0.4743, 0.4846, 0.0744], ["O", "1a", 0.4918, 0.9637, 0.076], ["O", "1a", 0.5023, 0.5382, 0.4042], ["O", "1a", 0.8427, 0.8922, 0.3717], ["O", "1a", 0.8859, 0.4478, 0.6887], ["O", "1a", 0.9622, 0.4737, 0.0801], ["O", "1a", 0.9832, 0.8762, 0.6916]], "relaxed_in": "r²SCAN+U (U = 1 eV on Cr)", "starting_structure": "a calculated one, made by putting other elements into a structure from the Materials Project or the Crystallography Open Database and relaxing it with the learned potential PET-OMat"}, "ground_state": {"method": "r²SCAN+U", "program": "dft", "energy_above_hull_meV_per_atom": 7, "band_gap_eV": 0.54, "magnetic_order": "ferromagnetic"}, "notes_on_the_results": {"notes": ["Both edges belong to the majority spin.", "The remaining notes are on the crystal's structure and ground state.", "The crystal's relaxation began in space group R3m with 13 atoms in the primitive cell, and didn't keep that symmetry."]}, "run_times": {"this_property": ["HSE06 single point with band energies (13 atoms, 48 k-points, bands at 8 k-points, spin-polarised): 84 s on 16 vCPUs (AMD EPYC)."]}}